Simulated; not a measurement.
{"formula": "MgCu2Zn3", "space_group": "Cmcm", "property": "electric field gradients and quadrupole couplings", "method": {"name": "r²SCAN", "program": "dft", "known_error": "In our tests on 74 crystals, 83 quadrupole couplings of various elements lay typically 10% from the measured ones, and within 25% four times in five, though small ones can be far off."}, "notes": ["The gradients are for atoms at rest. Vzz is the tensor's principal value of largest size. A coupling is the size of eQVzz/h, for the isotope's tabulated quadrupole moment Q (Stone, IAEA, INDC(NDS)-0833, 2021). A site's number counts its element's sites in the structure's order."], "caution": "Some of these results are doubtful; see the notes after them.", "values": {"sites": {"Mg": {"Vzz_1e21_V_per_m2": -1.62, "asymmetry": 0.84, "isotope": "25Mg", "quadrupole_coupling_size_MHz": 7.81, "highest_NQR_line_MHz": 2.12}, "Cu": {"Vzz_1e21_V_per_m2": -3.33, "asymmetry": 0.22, "Vzz_axis": "along c (towards a neighbouring Cu)", "isotope": "63Cu", "quadrupole_coupling_size_MHz": 17.7, "highest_NQR_line_MHz": 8.92}, "Zn1": {"Vzz_1e21_V_per_m2": 7.09, "asymmetry": 0.47, "isotope": "67Zn", "quadrupole_coupling_size_MHz": 20.9, "highest_NQR_line_MHz": 6.04}, "Zn2": {"Vzz_1e21_V_per_m2": -5.94, "asymmetry": 0.88, "isotope": "67Zn", "quadrupole_coupling_size_MHz": 17.5, "highest_NQR_line_MHz": 4.73}}}, "structure": {"cell": {"a": 8.681, "b": 8.251, "c": 5.027}, "sites": [["Mg", "4c", 0, 0.1208, 0.25], ["Cu", "8e", 0.2529, 0, 0], ["Zn", "4c", 0, 0.492, 0.25], ["Zn", "8g", 0.1759, 0.756, 0.25]], "relaxed_in": "r²SCAN", "starting_structure": "a calculated one from the Alexandria database"}, "ground_state": {"method": "r²SCAN", "program": "dft", "energy_above_hull_meV_per_atom": 111, "magnetic_order": "none"}, "notes_on_the_results": {"notes": ["By Löwdin's projections, Cu's d orbitals hold 9.82 electrons, and dxy + dx²−y² − (dxz + dyz)/2 − dz² is +0.01, with z along the axis of Vzz. These counts move charge from anions to cations, so they compare only between sites with like neighbours, and to about 0.03 electron. A positive imbalance makes Vzz more positive, but uneven p orbitals, which aren't counted, often outweigh it.", "At Mg, Zn1 and Zn2, a coarser mesh of k-points may change the gradient by up to a quarter, or by 0.04 × 10²¹ V/m² where it is small.", "Where the asymmetry is near 1, Vzz's sign and axis say little."]}, "run_times": {"this_property": ["r²SCAN single point with electric field gradients (12 atoms, 1,024 k-points): 22 s on 16 vCPUs (Intel Xeon).", "r²SCAN single point with electric field gradients (12 atoms, 500 k-points): 65 s on 4 vCPUs (Intel Xeon).", "r²SCAN single point (12 atoms, 448 k-points): 77 s on 4 vCPUs (Intel Xeon).", "Together these used 15 vCPU-minutes."]}}